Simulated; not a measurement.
{"formula": "NaBi2OsO6", "space_group": "R3", "property": "effective masses", "method": {"name": "r²SCAN without spin–orbit coupling or phonons, as the bare bands' conductivity masses, averaged over each edge's carriers at 300 K", "program": "The DFT code and BoltzTraP2 26.3.1"}, "notes": ["A carrier's mass is the harmonic mean over directions.", "The distance to the next band is the least at one k-point, among the states within 0.1 eV of the edge.", "The masses are averaged over magnetic domains.", "Spin–orbit coupling on its heavy atoms can change the masses markedly.", "The moments are held in their order, which a real crystal may have lost at 300 K. Another order, even of nearly the same energy, can halve or double a heavy mass.", "The remaining notes are on the crystal's structure and ground state.", "With spin–orbit coupling a gap in r²SCAN is usually too narrow, so it needn't be nearer the real one than the gap without.", "The magnetic orders were compared without spin–orbit coupling, which is strong on Os, and can change which is lowest.", "r²SCAN can choose the wrong magnetic order, or give one to a crystal that really has none."], "caution": "Some of these results are doubtful; see the notes after them.", "structure": {"cell": {"a": 5.753, "c": 14.374}, "sites": [["Na", "3a", 0, 0, 0], ["Bi", "3a", 0, 0, 0.2203], ["Bi", "3a", 0, 0, 0.7253], ["Os", "3a", 0, 0, 0.5137], ["O", "9b", 0.0337, 0.7558, 0.6023], ["O", "9b", 0.0791, 0.3419, 0.1119]], "relaxed_in": "r²SCAN", "starting_structure": "a calculated one from the Alexandria database"}, "values": {"electron_mass_mₑ": 4.1, "electron_masses_by_direction_mₑ": {"in the ab plane": 3.6, "along c": 5.3}, "electron_density_of_states_mass_mₑ": 5.6, "effective_density_of_conduction_states_at_300_K_per_cm3": 3.3e+20, "distance_to_the_next_conduction_band_of_its_spin_eV": 0.1, "hole_mass_mₑ": 4.2, "hole_masses_by_direction_mₑ": {"in the ab plane": 4.4, "along c": 3.8}, "hole_density_of_states_mass_mₑ": 4.7, "effective_density_of_valence_states_at_300_K_per_cm3": 2.6e+20, "distance_to_the_next_valence_band_of_its_spin_eV": 0.15}, "ground_state": {"method": "r²SCAN", "program": "dft", "energy_above_hull_meV_per_atom": 35, "magnetic_order": "antiferromagnetic"}, "notes_on_the_results": {"notes": ["The gap of these bands, 1.06 eV, is well under HSE06's, 2.09, so their edges may be other states than the real ones, or have other shapes.", "The magnetic cell is twice as large as the crystal's primitive cell. That folds the bands, so the next band can be the same one, brought from another wavevector.", "The remaining notes are on the crystal's structure and ground state.", "In its magnetic order, a distortion strains the crystal by up to 0.3% and shifts atoms by up to 0.02 Å, which is averaged out in the structure that is given.", "Without a U, the gap in r²SCAN of a compound with moments on an open d shell can be several times too narrow."], "on_the_method": {"known_error": "We have no test on magnets or on bands as narrow as its electrons' and holes', whose masses depend strongly on the functional, and whose real carriers often hop as small polarons."}}, "run_times": {"this_property": ["r²SCAN single point with band energies, 5 runs (20 atoms, 150 k-points, spin-polarised): from 67 s (bands at 98 k-points) to 3.7 min (bands at 291 k-points) on 16 vCPUs (Intel Xeon), summing to 12 min.", "BoltzTraP2, band interpolation and Boltzmann transport (20 atoms, 12 bands, 526 irreducible k-points): 11 s on 4 vCPUs (AMD EPYC).", "Together these used 3.1 vCPU-hours."]}}